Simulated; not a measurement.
{"defect": "a dangling bond on Si, backed by three O", "passivant": "S", "place": "4.3 Å into the amorphous SiO₂ from interface 2, strained Si₀.₇₅Ge₀.₂₅(110) under SiO₂", "stack": "SiO₂ on strained Si₀.₇₅Ge₀.₂₅(110)", "series": ["one dangling bond's passivants (at H127, a dangling bond on Si, backed by three O) in a stack of SiO₂ on strained Si₀.₇₅Ge₀.₂₅(110), by the passivant", "S on the dangling bonds in a stack of SiO₂ on strained Si₀.₇₅Ge₀.₂₅(110)", "S, at the dangling bond that H127 leaves in a stack of SiO₂ on Si(110), and in stacks of the same bonding, by the channel's share of Ge"], "model": "The clean cell has 231 atoms and is 10.9 × 11.5 Å in the plane. It repeats 19 Å of Si₀.₇₅Ge₀.₂₅ and 12 Å of amorphous SiO₂, with no vacuum. In the plane the Si₀.₇₅Ge₀.₂₅ has r²SCAN's lattice constant of Si (a = 5.444 Å). The alloy has its share of Ge in each plane, at random, but its atoms that bond to the film's anions are all Si, and so are those that bear H. Its band edges are those of a 16-atom cell, which in r²SCAN lay within 0.06 eV (about 10% of the gap) of the mean of six random 64-atom ones. The film is one small, fully bonded network of about 2.3 g/cm³, which stands in for the glass. The channel's atoms with one, two and three bonds to O number 10, 1 and 0 at interface 1, and 10, 0 and 0 at interface 2. The cell has the bonds of a model of SiO₂ on Si(110). That is one of 48 networks that were annealed by switching bonds under a model of springs, with six H atoms on chosen sorts of site. The learned potential PET-MAD relaxed the lowest, and r²SCAN chose among eight for a low energy, a clean gap, a small field in the channel and a usual density. The cell was aged until 47 anneals and pushes with PET-MAD proposed nothing that r²SCAN put 0.01 eV lower. r²SCAN then relaxed its atoms and its period. A real interface has many local structures, and this is only one.", "method": "Plane-wave PAW DFT in our DFT code, with waves that fade out about a cutoff of 510 eV and end at 561, the one k-point (¼, ¼, ¼) and 0.01 eV of Gaussian smearing. The meta-GGA r²SCAN and the screened hybrid HSE06 each relaxed all the atoms, at a fixed lattice. The learned potential PET-MAD, which knows no charge, relaxed 22 starts of the bare defect and 40 with the passivant, and proposed their forms. Rough neutral single points, and then the relaxed states' orbitals, suggested which charges could be stable with the Fermi level between about -1.6 and 2.5 eV on HSE06's scale below. No charge past ±4 was tried, nor past ±2 in a cell that differs from the clean one only by an O atom or an added H. r²SCAN relaxed the likeliest forms, and any that were built by rule, with the charge +1, 0 or −1 when bare and +1, 0 or −1 with the passivant. In each charge that the passivated one held, it also relaxed any new form among the lowest two that another learned potential found from those forms and 32 or more distortions. For the passivated defect that search had two rounds, whose starts and forms are counted together, repeats included. The second had more and other distortions, and handed up to twice as many forms to r²SCAN. HSE06 relaxed the lowest of them, and further starts. Each charge's lowest state was then solved again with a free spin and a search for lower electronic states. A charge counts only if it stays at the defect, and its periodic images are removed by this study's own solution of Komsa and Pasquarello's model for layered dielectrics. The single points are only of the charges that HSE06 holds. So small a cell can't show a shallow level. A layer's band edges are calculated apart, in the same functional on a k-mesh, and lined up by the potential at its inner atoms. They are the bulk material's, and lack a thin layer's confinement, though a monolayer's are those of the lone sheet. A crystal's have r²SCAN's shift from spin–orbit coupling, which nothing else has, and a glass's lie in the tails of its bands. No energy has vibrations or temperature.", "known_errors": "Against 10 measured activation energies of H₂'s reaction with dangling bonds and of the H's loss, with zero-point terms, HSE06 was 0.35 eV off on average (16% of their size). That missed our marks, but beat predicting no change between like cases. The others' mean misses were: HISS 0.36 eV (17%), r²SCAN 0.39 eV (18%). At the Si and Ge of a channel, its barriers counted from H₂ in the gas were on average 0.33 eV too low (21%), and its energies to free an H atom 0.48 eV too high (18%). Some of the measured barriers count from H₂ dissolved in the oxide, which could move that first error by 0.1 eV (6%) either way. Those are all in Si, SiGe, SiC or SiO₂, and no other material's, passivant's or step's energy was checked. r²SCAN's anharmonic X–H stretches were on average 2.6% from 12 measured ones, some of them on free surfaces. That failed our check, as it did no better between like cases than predicting no change. Against 10 measured levels of dangling bonds at Si and SiC under SiO₂, HSE06 was 0.58 eV off on average (28% of the gap). That failed our check, as it did no better between like cases than predicting no change. On Si its +1/0 levels were on average 0.31 eV too low (28%), and its 0/−1 levels 0.13 eV too high (12%). On SiC those of a C adatom over a second-layer C, which may not be the measured centre, were 2.01 eV too high (62%). Against 46 measured levels of main-group defects in bulk crystals, placed in the middle of such stacks' channels, HSE06 gave a value for 43, and was 0.13 eV off on average (7% of the gap). That missed our marks, but beat predicting no change between like cases. Against 24 measured levels of transition metals placed likewise, HSE06 was 0.18 eV off on average (13% of the gap). That passed our check. Against 9 measured levels in insulators, which are less surely assigned, HSE06 gave a value for 7, and was 0.54 eV off on average (8% of the insulator's calculated gap), mostly too low. That missed our marks, but beat predicting no change between like cases. Against 36 measured valence offsets at insulators, HSE06 was 0.73 eV off on average (36% of their size), mostly too low. That missed our marks, but beat predicting no change between like cases. HSE06's isotropic hyperfine couplings were a median of 22% from 9 measured ones. That missed our marks, but beat predicting no change between like cases. A 4×4 k-mesh moved r²SCAN's formation energies of seven defects by up to 0.03 eV (about 1%) in a stack on Si that is 12 Å wide, and a Si vacancy's by 0.18 eV (about 5%) in one of 11 Å. The search for forms had one round unless the method says two, and it can miss a lower one, above all in a glass. After one round, a harder search put some charge over 0.1 eV lower in r²SCAN in 18 of 70 random defects, by 0.55 eV on average (19% of those formation energies) and up to 1.3. After two, a third round did so in 8 of 50 others, by 0.47 eV on average (23% of those formation energies) and up to 1.0. A state with fewer than two unpaired electrons had our DFT code's light search for lower electronic states, and its standard one lowered none of 180 such states. In 139 defects, VASP's r²SCAN levels on the same structures differed by 0.02 eV on average (0.8% of the first layer's HSE06 gap). In 73 cases drawn at random, a wider search from another seed found a passivated form over 0.1 eV lower in r²SCAN for 21, by up to 3.44 eV (74% of its binding energy). In 69 cases, VASP's r²SCAN binding energy on the same structures differed by 0.03 eV on average (0.5%).", "notes": ["The stack was built round an H atom at this site, so a larger passivant may have less room than one that was there as the insulator grew.", "In each charge the search preferred forms in which the passivant stays as a cap on that atom. One with other bonds can be lower.", "Bare: In r²SCAN the search found a lower electronic state for charge −1, whose energy is given without a relaxation of its own.", "Bare: The defect may have further levels in its own layer's wider gap, since a charge whose orbital lies in the bands of Si₀.₇₅Ge₀.₂₅ can't be kept on it here.", "Bare: At a level outside the gap of Si₀.₇₅Ge₀.₂₅, one of the two charges would in time give its carrier to those bands. It stays at the defect here, since this thin cell's gap is wider or its own atoms hold it.", "With the passivant: The defect may have further levels in its own layer's wider gap, since a charge whose orbital lies in the bands of Si₀.₇₅Ge₀.₂₅ can't be kept on it here.", "Bare: In a separate study of the same states, a cell of twice the area moved HSE06's level +1/0 by -0.12 eV (13% of the gap). So the levels aren't converged to better than that."], "conventions": "Edges, levels and orbitals count from each functional's own valence edge of Si₀.₇₅Ge₀.₂₅, where that layer comes nearest to the bare defect. A built-in field makes that edge vary with depth, which moves any energy that changes the charge. A binding energy is what it takes to remove the passivant, and a reaction energy is negative where passivation gives energy off. A solid element has its r²SCAN structure, a dense k-mesh, and no spin unless it's Cr, Mn, Fe, Co or Ni. An energy at an edge or at mid-gap has the Fermi level there in Si₀.₇₅Ge₀.₂₅, and each defect in its lowest held charge. Atoms keep their numbers in the clean stack, added ones follow those, and z runs across the layers. Each near atom is at its periodic image nearest the defect, so a bond may cross the cell's edge. An IAO charge is an atom's charge in our DFT code's intrinsic atomic orbitals.", "band_edges_eV": {"HSE06": {"Si₀.₇₅Ge₀.₂₅": {"valence": 0.0, "conduction": 0.9}, "amorphous SiO₂": {"valence": -3.86, "conduction": 3.61}}, "HISS": {"Si₀.₇₅Ge₀.₂₅": {"valence": 0.0, "conduction": 1.16}, "amorphous SiO₂": {"valence": -4.38, "conduction": 4.16}}, "TASK": {"Si₀.₇₅Ge₀.₂₅": {"valence": 0.0, "conduction": 0.82}, "amorphous SiO₂": {"valence": -3.62, "conduction": 4.88}}, "r²SCAN": {"Si₀.₇₅Ge₀.₂₅": {"valence": 0.0, "conduction": 0.55}, "amorphous SiO₂": {"valence": -3.26, "conduction": 3.1}}, "G₀W₀ from HSE06, in the bulk crystal, on HSE06's scale, with no like correction to the defect's levels": {"known_error": "G₀W₀'s edges aren't shown to be better than the hybrids'. It has no vertex terms or vibrations, its gap of Si is 1.41 eV, or 26% over the 1.12 measured at room temperature, and a start from r²SCAN made seven crystals' gaps 6 to 15% narrower.", "Si₀.₇₅Ge₀.₂₅": {"valence": -0.55, "conduction": 0.61}}}, "binding_energy_eV": {"against a free S atom": {"with both in charge 0": {"HSE06": 3.47, "HISS": 3.55, "r²SCAN": 3.66}, "with both in charge −1": {"HSE06": 4.82, "HISS": 5.01, "r²SCAN": 4.95}, "at the valence edge": {"HSE06": 2.9, "HISS": 2.77, "r²SCAN": 3.36}, "at mid-gap": {"HSE06": 3.41, "HISS": 3.34, "r²SCAN": 3.86}, "at the conduction edge": {"HSE06": 3.98, "HISS": 4.06, "r²SCAN": 4.15}}}, "reaction_energy_at_mid-gap_eV": {"exchanging atoms with orthorhombic S₈": {"r²SCAN": -0.91}, "from H₂S, giving off H₂": {"r²SCAN": -0.63}}, "effect on the gap of Si₀.₇₅Ge₀.₂₅": {"bare, it has a deep level in the gap; with the passivant, it has a deep level in the gap": ["HSE06", "HISS", "r²SCAN"], "bare, it is neutral across the gap; with the passivant, it has the charge −1 across the gap, as a fixed charge or an ionised acceptor": ["TASK"]}, "lowest_held_charges_as_the_Fermi_level_rises_through_that_gap": {"bare": {"HSE06": ["+1", "0"], "HISS": ["+1", "0"], "TASK": ["0"], "r²SCAN": ["+1", "0"]}, "passivated": {"HSE06": ["0", "−1"], "HISS": ["0", "−1"], "TASK": ["−1"], "r²SCAN": ["0", "−1"]}}, "charge_transition_levels_eV": {"bare": {"0/−1": {"HSE06": 1.73, "HISS": 2.1, "TASK": 1.83, "r²SCAN": 1.35}}, "passivated": {"0/−1": {"HSE06": 0.38, "HISS": 0.65, "TASK": -0.13, "r²SCAN": 0.05}}}, "agreement_of_the_functionals": {"spread_of_the_binding_energy_at_mid-gap": "0.52 eV, or 15% of HSE06's binding energy", "all_give_the_reaction_with_the_elements_one_sign": true}, "bare_at_mid-gap_in_HSE06": [{"charge": "+1", "net_spin_moment_mu_B": 0, "atoms": [{"atom": "Si126", "bonds_angstrom": {"O208": 1.567, "O204": 1.585, "O172": 1.593, "O168": 1.815}, "bond_angles_degrees": [101.8, 105.2, 109.5, 112.2, 113.9, 114.4], "iao_charge": 1.84, "iao_charge_in_the_clean_stack": 1.58}], "new_bonds_angstrom": {"Si126–O168": 1.81}, "largest_move_of_a_host_atom_angstrom": {"within 5 Å": 1.83, "beyond": 0.72}, "included_correction_for_periodic_images_eV": 0.11}], "passivated_in_HSE06": [{"charge": "0", "net_spin_moment_mu_B": 1, "atoms": [{"atom": "S232", "bonds_angstrom": {"Si126": 2.084}, "iao_charge": -0.2}, {"atom": "Si126", "bonds_angstrom": {"O208": 1.589, "O172": 1.606, "O204": 1.627, "S232": 2.084}, "bond_angles_degrees": [106.5, 107.2, 108.4, 109.8, 111.8, 113.0], "iao_charge": 1.59, "iao_charge_in_the_clean_stack": 1.58}], "new_bonds_angstrom": {"Si126–S232": 2.08}, "largest_move_of_a_host_atom_angstrom": {"within 5 Å": 0.27, "beyond": 0.1}, "hirshfeld_spins": {"S232": 0.81}, "hyperfine_couplings_MHz": [{"atom": "S232", "isotope": "S-33", "isotropic": 13.7, "principal_values": [-71.5, -70.7, 183.3]}, {"atom": "O164", "isotope": "O-17", "isotropic": -44.9, "principal_values": [-57.4, -38.6, -38.6]}, {"atom": "Si126", "isotope": "Si-29", "isotropic": 30.3, "principal_values": [28.3, 31.0, 31.6]}, {"atom": "O172", "isotope": "O-17", "isotropic": -6.4, "principal_values": [-12.9, -3.2, -3.1]}], "localised_orbitals": [{"eV": -2.93, "spin": "up", "filling": 1.0, "share_on_the_near_atoms": 0.78, "largest_shares": {"S232": 0.57}}, {"eV": -2.2, "spin": "up", "filling": 1.0, "share_on_the_near_atoms": 0.9, "largest_shares": {"S232": 0.75}}, {"eV": -1.86, "spin": "down", "filling": 1.0, "share_on_the_near_atoms": 0.87, "largest_shares": {"S232": 0.72}}, {"eV": 0.43, "spin": "down", "filling": 0.0, "share_on_the_near_atoms": 0.98, "largest_shares": {"S232": 0.77}}], "included_correction_for_periodic_images_eV": 0.0}, {"charge": "−1", "net_spin_moment_mu_B": 0, "atoms": [{"atom": "S232", "bonds_angstrom": {"Si126": 1.972}, "iao_charge": -0.76}, {"atom": "Si126", "bonds_angstrom": {"O208": 1.634, "O172": 1.646, "O204": 1.675, "S232": 1.972}, "bond_angles_degrees": [97.9, 102.1, 105.7, 115.1, 116.0, 117.6], "iao_charge": 1.44, "iao_charge_in_the_clean_stack": 1.58}], "new_bonds_angstrom": {"Si126–S232": 1.97}, "largest_move_of_a_host_atom_angstrom": {"within 5 Å": 0.71, "beyond": 0.27}, "localised_orbitals": [{"eV": -1.59, "spin": "both", "filling": 1.0, "share_on_the_near_atoms": 0.38, "largest_shares": {"S232": 0.22, "Si126": 0.07}}, {"eV": -1.56, "spin": "both", "filling": 1.0, "share_on_the_near_atoms": 0.55, "largest_shares": {"S232": 0.32, "Si126": 0.1}}, {"eV": 0.51, "spin": "both", "filling": 1.0, "share_on_the_near_atoms": 0.98, "largest_shares": {"S232": 0.78}}, {"eV": 0.51, "spin": "both", "filling": 1.0, "share_on_the_near_atoms": 0.98, "largest_shares": {"S232": 0.78}}], "included_correction_for_periodic_images_eV": 0.16, "near_atoms_angstrom": {"Si126": [0.07, -0.92, 0.33], "S232": [-0.69, 0.72, -0.45], "O172": [0.92, -0.78, 1.73], "O204": [1.04, -1.82, -0.7], "O208": [-1.02, -2.04, 0.84], "Si139": [0.65, -2.06, -2.23], "O194": [0.45, -0.71, -3.05], "O164": [1.56, 2.59, 1.0], "Si143": [2.33, -0.9, 2.38], "Si147": [-2.48, -2.59, 0.68], "O218": [-0.66, 2.71, 2.49], "O196": [-2.87, 1.36, 2.15], "O210": [-0.74, -2.9, -2.4], "Si132": [1.05, 0.61, -3.68], "O206": [-1.34, 3.23, -1.72], "Si145": [0.88, 3.14, 2.35], "O180": [-0.05, 1.78, -3.69], "O162": [-3.44, 2.5, -0.24], "Si141": [-0.57, 3.2, -3.14]}}], "charges_tried_and_not_held_with_the_passivant": {"HSE06": {"+1": "a hole lay in the stack's own filled states, wholly or in part"}, "r²SCAN": {"+1": "a hole lay in the stack's own filled states, wholly or in part"}}, "run_times": ["r²SCAN relaxation in our DFT code, 9 runs (230 to 231 atoms): 51 to 594 s each on 16 vCPUs (AMD EPYC, Intel Xeon).", "search of the defect's forms with the learned potential PET-MAD, 3 runs (230 to 231 atoms): 256 to 583 s each on 16 vCPUs (AMD EPYC).", "r²SCAN single point with a search for lower states in our DFT code, 4 runs (230 to 231 atoms): 155 to 1,405 s each on 16 vCPUs (AMD EPYC, Intel Xeon).", "r²SCAN rough single points on the proposed forms in our DFT code, 4 runs (230 to 231 atoms): 26 to 93 s each on 16 vCPUs (AMD EPYC, Intel Xeon, Intel Xeon 6975P-C).", "HSE06 relaxation in our DFT code (231 atoms): 279 s on 16 vCPUs (AMD EPYC).", "HSE06 single point with a search for lower states in our DFT code, 4 runs (230 to 231 atoms): 31 to 43 s each on one H200.", "HSE06 relaxation in our DFT code, 3 runs (230 atoms): 14 to 30 s each on one H200.", "HISS single point with a search for lower states in our DFT code, 4 runs (230 to 231 atoms): 48 to 75 s each on one H200.", "TASK single point with a search for lower states in our DFT code, 4 runs (230 to 231 atoms): 124 to 415 s each on 16 vCPUs (AMD EPYC, Intel Xeon).", "r²SCAN relaxation in our DFT code, 7 runs (231 atoms): 11 to 25 s each on one H100.", "relaxations with a learned potential, and not DFT, 4 runs (231 atoms): 8 to 13 s each on one shared H100.", "r²SCAN single point with a search for lower states in our DFT code, 2 runs (231 atoms): 14 to 19 s each on one H100.", "HSE06 relaxation in our DFT code, 5 runs (231 atoms): 18 to 93 s each on one H100.", "HSE06 single point with a search for lower states in our DFT code, 2 runs (231 atoms): 38 to 55 s each on one H100.", "HISS single point with a search for lower states in our DFT code, 2 runs (231 atoms): 68 to 81 s each on one H100.", "TASK single point with a search for lower states in our DFT code, 2 runs (231 atoms): 15 to 16 s each on one H100."]}